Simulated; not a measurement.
{"formula": "V4C3", "space_group": "R-3m", "property": "optical response and colour of a metal", "method": {"name": "r²SCAN", "program": "dft", "known_error": "In our tests on 21 metals, its reflectance near 633 nm missed the measured one by 4 percentage points in the median, but by 19 to 28 in copper, TiN and AuAl₂, and in an earlier test by 38 in VN."}, "notes": ["The spectrum is that of independent particles, without local fields or spin–orbit coupling. The free electrons' damping isn't calculated, but taken as 0.1 eV. The transitions between bands are smeared by 0.1 eV, and their lifetimes, which would smooth peaks and dips, are left out.", "A reflectance is a flat surface's at normal incidence, and the colour is that of its mirror reflection in daylight. They and ε are means over polarisations. The film is free-standing and has that mean ε, and the sunlight is AM1.5G. The sphere is far smaller than the wavelength, and a value for a range is a mean over photon energy.", "The lowest plasmon is taken as the first energy at which ε₁ rises through zero with an ε₂ under 2, or under 5 if that zero is sharp. The strongest peak of energy loss can lie far higher. Over 8 eV ε₁ often grazes zero, so the plasmon can be many eV wide, and another zero could have counted. Its energy hasn't been tested against measurement."], "caution": "The crystal's structure or ground state is in some doubt; see the notes after the results.", "structure": {"cell": {"a": 2.91, "c": 28.016}, "sites": [["V", "6c", 0, 0, 0.1249], ["V", "6c", 0, 0, 0.3773], ["C", "3a", 0, 0, 0], ["C", "6c", 0, 0, 0.2458]], "relaxed_in": "r²SCAN", "starting_structure": "a calculated one from the Alexandria database"}, "values": {"unscreened_plasma_energy_of_free_electrons_eV": 2.72, "least_unscreened_plasma_energy_over_polarisations_eV": 2.04, "polarisation_of_plasmon_and_onset": "across c", "lowest_plasmon_eV": 12.84, "interband_onset_eV": null, "reflectance_percent": {"450 nm": 54, "550 nm": 54, "633 nm": 58, "650 nm": 59}, "permittivity_at_633_nm": {"ε1": -1.2, "ε2": 25}, "interband_ε2": {"0.5 eV": 58, "0.75 eV": 52, "1 eV": 53, "1.25 eV": 47, "1.5 eV": 46, "2 eV": 24, "3 eV": 18, "5 eV": 12}, "plasmonic_quality_−ε1/ε2_at_633_nm": 0.05, "colour_CIELAB": {"L*": 79, "a*": 1, "b*": 1, "C*": 1}, "sunlight_absorbed_by_an_opaque_piece_percent": 39, "daylight_through_a_10_nm_film_percent": 19, "width_of_hyperbolic_range_eV": 0.0, "absorption_of_a_small_sphere_in_water_um2_per_um3": {"400 to 700 nm": 12, "700 to 1350 nm": 3.3}, "mean_interband_ε2_from_800_to_2500_nm": 51}, "ground_state": {"method": "r²SCAN", "program": "dft", "energy_above_hull_meV_per_atom": 95, "magnetic_order": "none"}, "notes_on_the_results": {"notes": ["The free electrons' plasma energy is 2.72 eV (3.0 across c and 2.0 along c). The plasmon is given for light polarised across c, where the crystal conducts best. That polarisation's ε₁ first rises through zero at 0.34 eV, but with an ε₂ of 76 that is too damped to count as a plasmon. The lowest zero that is sharp, or has little loss, is the plasmon at 12.84 eV.", "For light polarised across c, the ε₂ of the transitions between bands is already over 1 at 0.3 eV, the lowest energy that is looked at, so no onset is given. A clear window, in which it stays under 1 just above the plasmon, is looked for only where the plasmon lies under 5 eV.", "At 633 nm, by axis, ε is −3.6 + 25i across c and 3.4 + 24i along c. Depending on the polarisation, it reflects 60% across c and 55% along c, a contrast of 5 points.", "The absorption of a small sphere of it in water has no strong, clear peak between 0.5 and 5 eV, but rises to 42 μm² per μm³ by 5 eV. The sphere's plasmon needs ε₁ near −3.5 and a small ε₂.", "From 4.95 eV to 5.64 eV, ε₁ is negative for one polarisation and positive for another, and that is the widest of several such stretches. But to count as hyperbolic it has to be larger in size than ε₂ in both, and no such range is 0.05 eV wide. Within that stretch it comes nearest at 5.28 eV, where ε is 1.5 + 11i across c and −2.4 + 11i along c.", "The remaining notes are on the crystal's structure and ground state.", "Another structure of this formula, one from Alexandria in space group Cmmm, lies 31 meV per atom below the crystal."]}, "run_times": {"this_property": ["r²SCAN single point with independent-particle optics (7 atoms, 1,024 k-points, 78 bands, k·p interpolation between the k-points): 41 s on 4 vCPUs (AMD EPYC)."]}}